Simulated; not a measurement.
{"property": "hyperfine couplings of a paramagnetic defect, as ESR and ENDOR would see them", "host": "crystalline InGaZnO₄, with Ga and Zn ordered in rows", "formula": "InGaZnO4", "defect": "Mg on a site of Zn next to a vacancy of Zn", "symbol": "Mg_Zn–v_Zn", "charge": -1, "spin_S": "1/2", "method": "Every coupling is calculated by DFT, and not measured, in the plane-wave PAW program VASP 6.6.1 (a patched build), with the tensors as in Szász, Hornos, Marsman and Gali (Phys. Rev. B 88, 075202). Each is under its method's name: the screened hybrid HSE06; DD-PBE0, an unscreened hybrid with a share of 1/ε∞ = 0.247 of exact exchange (with ε∞ from r²SCAN in our DFT code); the meta-GGA r²SCAN; or the GGA PBEsol. With less exact exchange a trapped carrier tends to spread further. The cell has 168 sites, on r²SCAN's lattice from our DFT code, with the Γ point alone, a cutoff of 405 eV and the PAW files Ga_d_GW, In_d, Mg_pv, O and Zn_GW. The starting structure and the spin came from an earlier search over sites, shapes and spins, in r²SCAN and HSE06 in our DFT code. HSE06 relaxed it at that spin, aiming at forces under 0.05 eV/Å. Each method was then made self-consistent at that one structure and spin, from HSE06's orbitals. The contact term includes VASP's perturbative term for the core's polarisation at O, which VASP finds with a GGA's potential in every method. It leaves out the frozen core's polarisation at Ga, In, Mg and Zn. The calculation is scalar-relativistic, with no spin–orbit coupling, and so has no g shift and no orbital term. It has no vibrations either. Nuclear spins, moments and abundances are from EasySpin's table, after Stone (IAEA INDC(NDS)-0658 and 0650). For Zn the quadrupole moment is from Stone's later table (INDC(NDS)-0833).", "lab_check": "For nuclei other than transition-metal guests' own, the method passed its check against 73 measured couplings of 45 centres: HSE06's median error in a coupling's size was 7%, with 65 within 30%. DD-PBE0's was 7%, r²SCAN's 10% and PBEsol's 19%. HSE06's median error in 16 measured quadrupole couplings' sizes was 8%, and 58 of 71 centres had the point group of their source's model. Signs weren't checked, and many of the measured values were read from abstracts or from others' tables. Another 8 measured centres have no finished calculation.", "known_error": "In tests in HSE06 on a few centres, the largest coupling of the atom with the most spin changed by up to 7% in a cell twice as large (5 centres, in SiC, AlN, Si₃N₄ and HfO₂), by up to 3% with a higher cutoff and finer grids (9 centres), and by under 1% when relaxed further (10). In the first two of those tests, weaker couplings changed by up to 11% and 6%. All of those were at the Γ point. For five more centres in smaller cells of InGaZnO₄, In₂O₃ and ZnO, three of them at a mean-value point, the higher cutoff and finer grids changed none by over 4%. In narrower gaps the spin reaches further, and the errors are larger: for Se⁺ in Si, in PBEsol, 512 sites on a mesh changed the nearest Si's coupling by about 20%, and a weaker one by over a factor of two. Each PAW file was tested on a few small radicals or free ions, against all-electron X2C in PySCF in the same functional, with the coupling's operator by our own code. Each isotope below has VASP's error in a for the worst test with s-like spin, and for the worst with pure p or d spin, whose a comes from polarisation alone, where there was such a test. Those errors are percentages of the all-electron HSE06 value, and a positive one lies on the side away from zero. With p or d spin, much of r²SCAN's and PBEsol's difference from HSE06 in a is this error in the core's treatment, so b and the atoms' spins compare the functionals more fairly. The field gradients weren't tested in that way. Quadrupole couplings of B, Zn, Ga, Ge and In may be somewhat off. Searching 61 defects again, with three times the random moves, found a lower state at 7 of their 183 stable charges (4%).", "definitions": "Couplings are for H = S·A·I, with the state's whole spin S, and include the sign of the isotope's magnetic moment. The isotropic part a is the contact term. The axial part b is half of the dipolar principal value of largest size, so an axial tensor has a + 2b along its axis and a − b across it. At g = 2, 28.0 MHz splits a line by 1 mT. Vzz is the electric field gradient's principal value of largest size, and η is |Vxx − Vyy|/|Vzz|. In the methods other than HSE06, b and Vzz are from the principal values whose axes lie nearest to HSE06's. An atom's spin is the net spin, in electrons, of all the space that is nearer to it than to any other atom, so a vacancy's is shared among its neighbours. The parts by angular momentum are those within its PAW sphere, which misses much of a diffuse orbital and can take in some of a neighbour's. Places are in Å from the defect's middle. They and the axes are in the Cartesian frame of the primitive cell below. A small v is a vacancy.", "notes": ["In the search this charge was never the lowest, at any Fermi level in the gap, so it would be seen only out of equilibrium, as after light or irradiation."], "structure_in_HSE06": {"in_words": "One Mg lies on a 5-fold site of Zn, with 5 O at 1.98 to 2.09 Å. A 5-fold site of Zn is empty, 3.08 Å from the Mg.", "atoms_as_element_x_y_z_spin": ["Mg 0.81 0.47 -1.22 0.00", "O -0.89 -0.54 -1.27 0.00", "O 0.88 2.44 -1.07 0.00", "O 2.56 -0.46 -1.07 0.00", "O -0.77 -0.49 3.25 0.03", "O -0.88 -2.49 0.92 0.85", "O 0.81 0.47 -3.31 0.00", "O 1.03 0.59 0.85 0.00", "O -2.62 0.48 0.75 0.00"]}, "spin_on_all_atoms_by_element": {"HSE06": {"Ga": -0.01, "In": 0.0, "Mg": 0.0, "O": 1.01, "Zn": 0.01}, "DD-PBE0": {"Ga": -0.01, "In": 0.0, "Mg": 0.0, "O": 1.01, "Zn": 0.01}, "r²SCAN": {"Ga": -0.01, "In": 0.0, "Mg": 0.0, "O": 1.0, "Zn": 0.02}, "PBEsol": {"Ga": -0.01, "In": 0.0, "Mg": 0.0, "O": 0.98, "Zn": 0.04}}, "isotopes": {"²⁵Mg": {"I": "5/2", "γ/2π_MHz/T": -2.608, "Q_barn": 0.199, "natural_abundance_percent": 10.0, "tests_on_radicals": {"with s-like spin": {"all_electron_a_in_HSE06_MHz": -177, "VASP's_error_percent": {"HSE06": 0, "r²SCAN": -6, "PBEsol": 0}}, "VASP's_error_in_b_in_HSE06_percent": 1}}, "¹⁷O": {"I": "5/2", "γ/2π_MHz/T": -5.774, "Q_barn": -0.0256, "natural_abundance_percent": 0.038, "tests_on_radicals": {"with s-like spin": {"all_electron_a_in_HSE06_MHz": -275, "VASP's_error_percent": {"HSE06": 3, "r²SCAN": 15, "PBEsol": 6}}, "with pure p spin": {"all_electron_a_in_HSE06_MHz": -58.8, "VASP's_error_percent": {"HSE06": 5, "r²SCAN": 69, "PBEsol": 19}}, "VASP's_error_in_b_in_HSE06_percent": 2}}, "⁶⁹Ga": {"I": "3/2", "γ/2π_MHz/T": 10.248, "Q_barn": 0.171, "natural_abundance_percent": 60.108, "tests_on_radicals": {"with s-like spin": {"all_electron_a_in_HSE06_MHz": 1783, "VASP's_error_percent": {"HSE06": -1, "r²SCAN": -3, "PBEsol": 0}}, "with pure p spin": {"all_electron_a_in_HSE06_MHz": -310, "VASP's_error_percent": {"HSE06": 22, "r²SCAN": 31, "PBEsol": 5}}, "VASP's_error_in_b_in_HSE06_percent": -2}}, "⁶⁷Zn": {"I": "5/2", "γ/2π_MHz/T": 2.669, "Q_barn": 0.122, "natural_abundance_percent": 4.1, "tests_on_radicals": {"with s-like spin": {"all_electron_a_in_HSE06_MHz": 577, "VASP's_error_percent": {"HSE06": -2, "r²SCAN": -1, "PBEsol": 0}}, "VASP's_error_in_b_in_HSE06_percent": 3}}, "¹¹⁵In": {"I": "9/2", "γ/2π_MHz/T": 9.386, "Q_barn": 0.77, "natural_abundance_percent": 95.71, "tests_on_radicals": {"with s-like spin": {"all_electron_a_in_HSE06_MHz": 3007, "VASP's_error_percent": {"HSE06": -3, "r²SCAN": 0, "PBEsol": 1}}, "with pure p spin": {"all_electron_a_in_HSE06_MHz": -489, "VASP's_error_percent": {"HSE06": -3, "r²SCAN": 2, "PBEsol": -2}}, "VASP's_error_in_b_in_HSE06_percent": 0}}}, "about_the_shells": "No symmetry was imposed on the runs. The approximate point group has those of the crystal's operations that keep the nearby atoms within 0.07 Å (0.2 Å in a flexible network, if its bonds match), and the main spins and their couplings within 15%, in HSE06 or on a mesh if one was run. Spins and tensors are averaged over it, since the supercell and its k-point often have less symmetry than the defect. Where they split like nuclei by more than that, the group found is too low. A shell is the nuclei of one element that lie about as far from the defect's middle and whose principal values match within about 5% of the largest, by symmetry or by chance. Its values are their mean, and its place, neighbours and axis are those of one of them. Only the defect's own atoms, those with the most spin and the most strongly coupled are given, and none that lies nearly as close to the defect's image in the next cell. The values are for one frozen structure, whose spin can be gathered on fewer atoms than ESR finds. A real centre that hops or tunnels between like distortions shows their average, and one on another of the host's sites may differ.", "approximate_point_group": "C1", "shells": [{"nucleus": "²⁵Mg", "count": 1, "role": "the defect's own", "place_Å": "0.81 0.47 -1.22", "from_the_nearest_atom_with_the_most_spin_Å": 4.02, "neighbours": "5 O at 1.98 to 2.09 Å", "spin_on_each_atom": {"HSE06": 0.0, "DD-PBE0": 0.0, "r²SCAN": 0.0, "PBEsol": 0.0}, "isotropic_a_MHz": {"HSE06": 0.02, "DD-PBE0": 0.02, "r²SCAN": 0.02, "PBEsol": 0.08}, "axial_b_MHz": {"HSE06": -0.06, "DD-PBE0": -0.06, "r²SCAN": -0.06, "PBEsol": -0.05}, "principal_values_in_HSE06_MHz": [-0.11, 0.08, 0.08], "axis_of_b_in_HSE06": "0.43 0.73 -0.54", "quadrupole_coupling_eQVzz/h_MHz": {"HSE06": -4.44, "DD-PBE0": -4.41, "r²SCAN": -4.33, "PBEsol": -4.36}, "η_in_HSE06": 0.38}, {"nucleus": "¹⁷O", "count": 1, "role": "the one with the most spin in HSE06", "place_Å": "-0.88 -2.49 0.92", "neighbours": "1 Ga at 1.89 Å and 1 Zn at 1.99 Å", "spin_on_each_atom": {"HSE06": 0.851, "DD-PBE0": 0.853, "r²SCAN": 0.746, "PBEsol": 0.571}, "spin_in_its_sphere_in_HSE06": {"s": 0.012, "p": 0.685}, "isotropic_a_MHz": {"HSE06": -47.7, "DD-PBE0": -47.2, "r²SCAN": -90.6, "PBEsol": -21.3}, "core's_part_of_a_in_HSE06_MHz": 109, "axial_b_MHz": {"HSE06": -127, "DD-PBE0": -127, "r²SCAN": -113, "PBEsol": -83.9}, "principal_values_in_HSE06_MHz": [-301, 79.8, 78.6], "axis_of_b_in_HSE06": "0.01 0.59 0.81", "quadrupole_coupling_eQVzz/h_MHz": {"HSE06": -13.8, "DD-PBE0": -13.8, "r²SCAN": -11.6, "PBEsol": -7.47}, "η_in_HSE06": 0.4}, {"nucleus": "⁶⁹Ga", "count": 1, "place_Å": "-2.55 -3.35 1.18", "from_the_nearest_atom_with_the_most_spin_Å": 1.89, "neighbours": "5 O at 1.87 to 2.15 Å", "spin_on_each_atom": {"HSE06": -0.009, "DD-PBE0": -0.009, "r²SCAN": -0.009, "PBEsol": -0.005}, "spin_in_its_sphere_in_HSE06": {"s": -0.006, "p": -0.01, "d": 0.003}, "isotropic_a_MHz": {"HSE06": -96.1, "DD-PBE0": -95.6, "r²SCAN": -97.2, "PBEsol": -82.8}, "axial_b_MHz": {"HSE06": -1.05, "DD-PBE0": -1.05, "r²SCAN": -1.16, "PBEsol": -1.07}, "principal_values_in_HSE06_MHz": [-98.3, -96.0, -94.2], "quadrupole_coupling_eQVzz/h_MHz": {"HSE06": -11.5, "DD-PBE0": -11.6, "r²SCAN": -10.2, "PBEsol": -8.83}, "η_in_HSE06": 0.65}, {"nucleus": "⁶⁹Ga", "count": 1, "place_Å": "-0.85 -2.35 -1.47", "from_the_nearest_atom_with_the_most_spin_Å": 2.39, "neighbours": "4 O at 1.82 to 1.89 Å", "spin_on_each_atom": {"HSE06": -0.005, "DD-PBE0": -0.005, "r²SCAN": -0.005, "PBEsol": -0.003}, "spin_in_its_sphere_in_HSE06": {"s": -0.003, "p": -0.005, "d": 0.002}, "isotropic_a_MHz": {"HSE06": -56.8, "DD-PBE0": -56.2, "r²SCAN": -54.2, "PBEsol": -36.0}, "axial_b_MHz": {"HSE06": 1.1, "DD-PBE0": 1.1, "r²SCAN": 0.99, "PBEsol": 0.75}, "principal_values_in_HSE06_MHz": [-58.5, -57.2, -54.6], "axis_of_b_in_HSE06": "0.23 0.55 0.80", "quadrupole_coupling_eQVzz/h_MHz": {"HSE06": -20.0, "DD-PBE0": -20.0, "r²SCAN": -18.9, "PBEsol": -17.7}, "η_in_HSE06": 0.65}, {"nucleus": "¹⁷O", "count": 1, "place_Å": "-2.38 -3.29 -0.96", "from_the_nearest_atom_with_the_most_spin_Å": 2.53, "neighbours": "2 Ga at 1.87 to 2.15 Å and 2 Zn at 2.00 to 2.03 Å", "spin_on_each_atom": {"HSE06": 0.072, "DD-PBE0": 0.071, "r²SCAN": 0.083, "PBEsol": 0.082}, "spin_in_its_sphere_in_HSE06": {"s": 0.002, "p": 0.066}, "isotropic_a_MHz": {"HSE06": -11.0, "DD-PBE0": -10.9, "r²SCAN": -10.9, "PBEsol": -1.9}, "core's_part_of_a_in_HSE06_MHz": 10.9, "axial_b_MHz": {"HSE06": -13.1, "DD-PBE0": -13.1, "r²SCAN": -14.9, "PBEsol": -13.9}, "principal_values_in_HSE06_MHz": [-37.3, 2.24, 2.03], "axis_of_b_in_HSE06": "0.65 0.21 0.73", "quadrupole_coupling_eQVzz/h_MHz": {"HSE06": -2.82, "DD-PBE0": -2.81, "r²SCAN": -2.69, "PBEsol": -2.58}, "η_in_HSE06": 0.2}, {"nucleus": "¹⁷O", "count": 1, "place_Å": "-0.77 -0.49 3.25", "from_the_nearest_atom_with_the_most_spin_Å": 3.08, "neighbours": "3 In at 2.09 to 2.10 Å", "spin_on_each_atom": {"HSE06": 0.032, "DD-PBE0": 0.031, "r²SCAN": 0.074, "PBEsol": 0.127}, "spin_in_its_sphere_in_HSE06": {"s": 0.001, "p": 0.029}, "isotropic_a_MHz": {"HSE06": -8.4, "DD-PBE0": -8.38, "r²SCAN": -15.8, "PBEsol": -11.9}, "core's_part_of_a_in_HSE06_MHz": 4.68, "axial_b_MHz": {"HSE06": -5.75, "DD-PBE0": -5.63, "r²SCAN": -12.1, "PBEsol": -19.1}, "principal_values_in_HSE06_MHz": [-19.9, -2.76, -2.54], "axis_of_b_in_HSE06": "0.02 0.56 0.83", "quadrupole_coupling_eQVzz/h_MHz": {"HSE06": 3.55, "DD-PBE0": 3.57, "r²SCAN": 2.84, "PBEsol": 1.89}, "η_in_HSE06": 0.16}, {"nucleus": "⁶⁷Zn", "count": 1, "place_Å": "0.89 -3.31 1.25", "from_the_nearest_atom_with_the_most_spin_Å": 1.99, "neighbours": "4 O at 1.97 to 1.99 Å", "spin_on_each_atom": {"HSE06": 0.001, "DD-PBE0": 0.002, "r²SCAN": 0.006, "PBEsol": 0.009}, "spin_in_its_sphere_in_HSE06": {"s": -0.004, "p": -0.006, "d": 0.01}, "isotropic_a_MHz": {"HSE06": -15.6, "DD-PBE0": -15.5, "r²SCAN": -16.1, "PBEsol": -14.2}, "axial_b_MHz": {"HSE06": -1.15, "DD-PBE0": -1.16, "r²SCAN": -1.63, "PBEsol": -1.66}, "principal_values_in_HSE06_MHz": [-17.9, -14.7, -14.3], "axis_of_b_in_HSE06": "-0.45 -0.57 0.68", "quadrupole_coupling_eQVzz/h_MHz": {"HSE06": 8.59, "DD-PBE0": 8.63, "r²SCAN": 8.1, "PBEsol": 6.61}, "η_in_HSE06": 0.22}, {"nucleus": "¹¹⁵In", "count": 1, "place_Å": "0.84 0.48 4.17", "from_the_nearest_atom_with_the_most_spin_Å": 4.73, "neighbours": "6 O at 2.09 to 2.24 Å", "spin_on_each_atom": {"HSE06": 0.0, "DD-PBE0": 0.0, "r²SCAN": 0.0, "PBEsol": 0.0}, "spin_in_its_sphere_in_HSE06": {"s": -0.001}, "isotropic_a_MHz": {"HSE06": -15.4, "DD-PBE0": -14.7, "r²SCAN": -33.4, "PBEsol": -44.7}, "axial_b_MHz": {"HSE06": 0.61, "DD-PBE0": 0.6, "r²SCAN": 0.98, "PBEsol": 1.35}, "principal_values_in_HSE06_MHz": [-16.1, -16.0, -14.2], "axis_of_b_in_HSE06": "0.77 0.50 0.40", "quadrupole_coupling_eQVzz/h_MHz": {"HSE06": -204, "DD-PBE0": -204, "r²SCAN": -190, "PBEsol": -186}, "η_in_HSE06": 0.76}], "agreement_between_methods": {"about": "Each is against HSE06. The overlap is 1 − Σ|s − s′|/Σ(|s| + |s′|) over all atoms, and is 1 where their spins are the same. The counts and the mean are over the shells above that have a principal value of 5 MHz or more in HSE06, and the mean is of the changes' sizes, in the principal value whose axis lies nearest to that of HSE06's largest. DD-PBE0 has nearly HSE06's share of exact exchange in this host, so their agreement is little test.", "DD-PBE0": {"overlap_of_the_atoms'_spins": 1.0, "shells_with_the_same_sign_of_a": "7 of 7", "same_strongest_shell": true, "mean_change_in_the_largest_principal_value_percent": 1}, "r²SCAN": {"overlap_of_the_atoms'_spins": 0.89, "shells_with_the_same_sign_of_a": "7 of 7", "same_strongest_shell": true, "mean_change_in_the_largest_principal_value_percent": 35}, "PBEsol": {"overlap_of_the_atoms'_spins": 0.72, "shells_with_the_same_sign_of_a": "7 of 7", "same_strongest_shell": true, "mean_change_in_the_largest_principal_value_percent": 64}}, "host_crystal": {"space_group": "P2/m", "primitive_cell_Å": ["6.6346 0.0248 0.0275", "-1.6479 2.8543 0.0000", "1.6985 0.9806 8.6074"], "supercell_matrix": [[-2, -3, 1], [0, 3, -1], [-1, -3, -1]], "nearest_image_Å": 13.2}, "run_times": ["a rough start in PBEsol or PBEsol+U, an HSE06 relaxation, and the couplings in HSE06 and then in the three other methods, in VASP (167 atoms): 6,696 s on 32 vCPUs (AMD EPYC)."]}